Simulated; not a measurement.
{"formula": "SrMn2(PO4)2", "space_group": "P-1", "property": "dielectric response", "method": {"name": "r²SCAN+U (U = 1.7 eV on Mn) finite displacements for the vibrations and the Born charges, by forces and Berry phases, and HSE06 perturbation theory for the electronic permittivity, at 0 K, in its magnetic order", "program": "dft", "known_error": "In our tests of this method on magnetic insulators in which HSE06 gave a value, most of them with a U, the electronic permittivity was typically 5% from the measured one (12 crystals, whose mean errors reached 10%), and the static one typically 7% (15, many measured at room temperature, whose mean errors reached 21%)."}, "notes": ["Perturbation theory here doesn't take r²SCAN with spin, so the electronic permittivity is HSE06's, on the same structure.", "The indices and the reflectance, at normal incidence, hold well below the gap and above the vibrations, and the polarisability is by Clausius and Mossotti's relation. A single permittivity is a mean over directions, and the single index and the reflectance follow from the mean electronic permittivity. The principal indices are listed lowest first, and the birefringence is their spread.", "Tensors have x along a and y in the plane of a and b, and a Born tensor is that of the atom at its site's listed position, with a row for each direction of the field. An element's sites are numbered in the structure's order.", "The listed frequencies are harmonic, at Γ and transverse, with each degenerate set given once. Stability away from Γ wasn't calculated.", "The remaining notes are on the crystal's structure and ground state.", "In our tests on oxides of divalent Mn or Ni, the gap in r²SCAN with a U was mostly too narrow, by up to 1.8 eV.", "r²SCAN+U can choose the wrong magnetic order, or give one to a crystal that really has none."], "values": {"static_permittivity": 9.1, "electronic_permittivity": 2.76, "ionic_permittivity": 6.34, "refractive_index": 1.66, "principal_refractive_indices": [1.655, 1.657, 1.67], "birefringence": 0.015, "reflectance_below_the_gap": 0.062, "electronic_polarisability_Å3_per_formula_unit": 15.2, "static_permittivity_tensor": [[9.3, 0.46, 0.78], [0.46, 9.01, 0.23], [0.78, 0.23, 8.99]], "electronic_permittivity_tensor": [[2.75, -0.01, -0.01], [-0.01, 2.77, 0.02], [-0.01, 0.02, 2.75]], "born_charges_e": [{"site": "Sr1", "mean": 2.5, "tensor": [[2.63, -0.06, -0.04], [-0.07, 2.56, 0.11], [0, 0.18, 2.31]]}, {"site": "Sr2", "mean": 2.57, "tensor": [[2.36, 0.06, -0.05], [-0.14, 2.63, -0.13], [-0.02, -0.16, 2.72]]}, {"site": "Mn1", "mean": 2.32, "tensor": [[2.25, -0.03, 0.09], [0.03, 2.35, 0.17], [-0.13, -0.01, 2.37]]}, {"site": "Mn2", "mean": 2.45, "tensor": [[2.38, 0.21, -0.46], [0.17, 2.33, 0.13], [-0.26, 0.19, 2.63]]}, {"site": "Mn3", "mean": 2.43, "tensor": [[2.41, -0.37, -0.02], [-0.42, 2.56, 0.13], [0.24, -0.07, 2.31]]}, {"site": "Mn4", "mean": 2.32, "tensor": [[2.25, -0.07, 0.09], [0, 2.43, -0.03], [-0.1, 0.15, 2.29]]}, {"site": "P1", "mean": 3.44, "tensor": [[3.44, 0, -0.05], [0.15, 3.69, -0.03], [-0.27, -0.02, 3.2]]}, {"site": "P2", "mean": 3.44, "tensor": [[3.62, 0.02, 0.22], [-0.11, 3.39, -0.02], [0.2, 0.16, 3.31]]}, {"site": "P3", "mean": 3.45, "tensor": [[3.19, -0.14, 0.24], [0.04, 3.47, -0.03], [0.24, -0.02, 3.71]]}, {"site": "P4", "mean": 3.44, "tensor": [[3.7, 0.16, -0.18], [0.18, 3.2, 0.09], [-0.14, 0.02, 3.41]]}, {"site": "O1", "mean": -1.8, "tensor": [[-1.46, -0.07, -0.14], [-0.02, -2.44, -0.52], [-0.12, -0.58, -1.5]]}, {"site": "O2", "mean": -1.83, "tensor": [[-2.27, 0.56, -0.09], [0.6, -1.77, 0.16], [-0.12, 0.13, -1.44]]}, {"site": "O3", "mean": -1.82, "tensor": [[-1.6, -0.09, -0.12], [-0.09, -1.65, 0.43], [-0.1, 0.37, -2.22]]}, {"site": "O4", "mean": -1.7, "tensor": [[-2.49, 0.19, -0.05], [0.11, -1.36, -0.1], [-0.04, -0.1, -1.26]]}, {"site": "O5", "mean": -1.75, "tensor": [[-1.38, 0, -0.53], [0.02, -1.21, -0.21], [-0.46, -0.23, -2.65]]}, {"site": "O6", "mean": -1.74, "tensor": [[-1.43, 0.37, 0.51], [0.37, -1.73, -0.22], [0.55, -0.23, -2.05]]}, {"site": "O7", "mean": -1.8, "tensor": [[-1.29, -0.58, 0.17], [-0.6, -2.57, -0.05], [0.25, 0.07, -1.52]]}, {"site": "O8", "mean": -1.73, "tensor": [[-2.13, -0.35, 0.23], [-0.32, -1.42, 0.31], [0.2, 0.26, -1.63]]}, {"site": "O9", "mean": -1.82, "tensor": [[-2.12, -0.66, 0.16], [-0.62, -2.06, 0.22], [0.09, 0.23, -1.29]]}, {"site": "O10", "mean": -1.81, "tensor": [[-1.74, -0.32, 0.46], [-0.36, -1.71, 0.21], [0.49, 0.24, -1.98]]}, {"site": "O11", "mean": -1.77, "tensor": [[-1.18, 0.1, -0.5], [0.08, -1.74, -0.36], [-0.52, -0.41, -2.39]]}, {"site": "O12", "mean": -1.73, "tensor": [[-1.64, -0.04, 0.05], [-0.05, -1.46, 0.53], [0.04, 0.53, -2.09]]}, {"site": "O13", "mean": -1.71, "tensor": [[-1.28, 0.33, -0.15], [0.3, -2.56, 0.14], [-0.18, 0.19, -1.28]]}, {"site": "O14", "mean": -1.8, "tensor": [[-2.35, 0.37, -0.12], [0.33, -1.4, 0.05], [-0.2, 0.06, -1.64]]}, {"site": "O15", "mean": -1.74, "tensor": [[-2.38, 0.54, 0.23], [0.53, -1.52, -0.3], [0.27, -0.28, -1.33]]}, {"site": "O16", "mean": -1.82, "tensor": [[-1.47, -0.1, 0.06], [-0.12, -1.99, -0.7], [0.09, -0.68, -1.99]]}], "infrared_active_frequencies_cm-1": [68, 72, 84, 94, 98, 103, 107, 117, 125, 129, 133, 138, 145, 152, 158, 159, 163, 165, 175, 180, 183, 190, 199, 206, 210, 217, 221, 230, 232, 241, 247, 254, 261, 266, 279, 281, 295, 302, 312, 414, 417, 423, 432, 443, 450, 477, 480, 543, 545, 553, 558, 565, 566, 575, 579, 586, 590, 599, 610, 909, 946, 951, 955, 965, 979, 992, 1005, 1020, 1038, 1048, 1072, 1086, 1104, 1131, 1144], "permittivity_that_each_adds": [0.58, 0.35, 0.06, 0.12, 0.02, 0.2, 0.22, 0.07, 0.1, 0.25, 0.25, 0.03, 0.03, 0.17, 0.58, 0.09, 0.05, 0.07, 0.01, 0.06, 0.21, 0.12, 0.04, 0.07, 0.12, 0.06, 0.22, 0.05, 0.09, 0.02, 0.2, 0.22, 0.05, 0.18, 0.07, 0.23, 0.01, 0.17, 0.09, 0.0, 0.0, 0.0, 0.0, 0.01, 0.01, 0.0, 0.0, 0.03, 0.01, 0.02, 0.03, 0.01, 0.03, 0.05, 0.01, 0.03, 0.03, 0.0, 0.01, 0.03, 0.02, 0.01, 0.0, 0.04, 0.1, 0.04, 0.08, 0.01, 0.05, 0.02, 0.02, 0.05, 0.02, 0.0, 0.02], "other_optical_frequencies_cm-1": [45, 57, 67, 82, 87, 90, 100, 105, 109, 110, 118, 122, 126, 130, 137, 139, 151, 157, 159, 161, 168, 177, 180, 184, 190, 193, 202, 208, 212, 223, 235, 241, 249, 255, 266, 272, 280, 285, 285, 297, 314, 327, 409, 418, 420, 428, 436, 447, 457, 459, 549, 554, 561, 562, 568, 572, 580, 588, 594, 600, 607, 609, 900, 947, 951, 958, 963, 969, 992, 1000, 1019, 1022, 1041, 1053, 1092, 1098, 1108, 1180], "highest_polar_longitudinal_frequency_cm-1": 1177}, "structure": {"cell": {"a": 8.863, "b": 9.179, "c": 9.051, "alpha": 69.04, "beta": 89.92, "gamma": 89.34}, "sites": [["Sr", "2i", 0.2405, 0.198, 0.3172], ["Sr", "2i", 0.2637, 0.6141, 0.8951], ["Mn", "2i", 0.1042, 0.7423, 0.483], ["Mn", "2i", 0.216, 0.9006, 0.1138], ["Mn", "2i", 0.2635, 0.383, 0.6225], ["Mn", "2i", 0.424, 0.0083, 0.7459], ["P", "2i", 0.074, 0.5315, 0.2721], ["P", "2i", 0.0802, 0.9529, 0.7318], ["P", "2i", 0.4269, 0.2186, 0.9656], ["P", "2i", 0.4383, 0.7466, 0.5502], ["O", "2i", 0.0655, 0.8087, 0.6823], ["O", "2i", 0.0763, 0.9632, 0.2981], ["O", "2i", 0.0931, 0.3985, 0.4397], ["O", "2i", 0.0949, 0.4389, 0.7641], ["O", "2i", 0.1165, 0.8931, 0.9084], ["O", "2i", 0.1533, 0.4749, 0.1529], ["O", "2i", 0.1502, 0.6795, 0.2805], ["O", "2i", 0.2018, 0.0629, 0.6314], ["O", "2i", 0.3116, 0.6234, 0.5903], ["O", "2i", 0.3278, 0.1064, 0.0988], ["O", "2i", 0.3809, 0.2073, 0.8057], ["O", "2i", 0.3907, 0.8852, 0.402], ["O", "2i", 0.4151, 0.383, 0.9633], ["O", "2i", 0.4077, 0.8426, 0.9938], ["O", "2i", 0.4089, 0.3229, 0.469], ["O", "2i", 0.4532, 0.7999, 0.6936]], "relaxed_in": "r²SCAN+U (U = 1.7 eV on Mn)", "starting_structure": "a calculated one from the Materials Project"}, "ground_state": {"method": "r²SCAN+U", "program": "dft", "energy_above_hull_meV_per_atom": 0, "magnetic_order": "ferrimagnetic"}, "notes_on_the_results": {"notes": ["Of the 6.34 that the ions add to the mean permittivity, 0.58 comes from the vibration at 158 cm⁻¹ (kinetic energy 40% O, 39% Mn and 11% P) and 0.58 from that at 68 cm⁻¹ (44% Sr, 31% O and 16% Mn). The polar vibrations' mean frequency, weighted by what each adds and taken over inverse squares, is 129 cm⁻¹.", "The lowest optical vibration's kinetic energy is 61% Sr and 30% O, and the highest one's 59% O and 40% P.", "The structure's symmetry forbids piezoelectricity.", "For comparison, the crystal was relaxed again and calculated wholly in PBEsol, with a U of 3.9 eV on Mn. Its volume there is 0.3% smaller. Its gap on the k-mesh is then 3.71 eV. That gives a mean electronic permittivity of 3.01 and a static one of 9.84, with the lowest vibration at 43 cm⁻¹. That relaxation, and any run in PBEsol with phonons or Berry phases, count in this record's times, but not in its values.", "The remaining notes are on the crystal's structure and ground state.", "Its opposed Mn moments are equal, as in an antiferromagnet, and it counts as ferrimagnetic only because no symmetry relates their sites."]}, "run_times": {"this_property": ["r²SCAN+U finite-difference Γ-point phonons with their ground state (52 atoms, 3×3×3 k-mesh, spin-polarised): 1.9 h on 16 vCPUs (Intel Xeon).", "r²SCAN+U single point with Berry-phase polarisation, 157 runs (52 atoms, 3×3×3 k-mesh, spin-polarised): 29 s to 2.4 min each on 16 vCPUs, summing to 3.3 h.", "HSE06 single point (52 atoms, 8 k-points, spin-polarised): 2.0 min on 16 vCPUs (Intel Xeon).", "HSE06 DFPT permittivity and Born charges with their ground state (52 atoms, 8 k-points, further k-points of its own for the field's response, spin-polarised): 36 min on 32 vCPUs (Intel Xeon).", "PBEsol+U single point (52 atoms, 3×3×3 k-mesh, spin-polarised): 50 s on 4 vCPUs (AMD EPYC 9R45).", "PBEsol+U single point (52 atoms, 64 k-points, spin-polarised): 70 s on 16 vCPUs (AMD EPYC).", "PBEsol+U relaxation (52 atoms, 3×3×3 k-mesh, spin-polarised, 6 steps): 6 s on one H100 GPU.", "PBEsol+U single point with band energies (52 atoms, 64 k-points, bands at 68 k-points, spin-polarised): 65 s on 16 vCPUs (AMD EPYC).", "PBEsol+U single point with band energies (52 atoms, 64 k-points, bands at 14 k-points, spin-polarised): 6 s on one H100 GPU.", "PBEsol+U DFPT Γ-point phonons, permittivity and Born charges with their ground state (52 atoms, 3×3×3 k-mesh, further k-points of its own for the field's response, spin-polarised): 45 min on 16 vCPUs (Intel Xeon).", "Together these used 114 vCPU-hours and 12 s of an H100."]}}